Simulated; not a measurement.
{"step": "Si–H + H in a bond of the channel → bare Si + H₂, in a cell of charge +1", "site": "a dangling bond on Si, backed by two Si and one Ge", "place": "0.6 Å into the Si₀.₅Ge₀.₅ from interface 4, the lower (001) face of Si₀.₅Ge₀.₅ under SiO₂", "stack": "HfO₂/SiO₂ on Si₀.₅Ge₀.₅(001)", "series": ["H that takes the H off one passivated site (at H116, a dangling bond on Si, backed by two Si and one Ge) in a stack of HfO₂/SiO₂ on Si₀.₅Ge₀.₅(001), by that H", "the step X–H + H in a bond of the channel → bare X + H₂, in a cell of charge +1 (X is the site's own atom), at the dangling bonds in a stack of HfO₂/SiO₂ on Si₀.₅Ge₀.₅(001)", "X–H + H in a bond of the channel → bare X + H₂, in a cell of charge +1 (X is the site's own atom), at the dangling bond that H116 leaves in a stack of HfO₂/SiO₂ on Si(001), and in stacks of the same bonding, by the channel's share of Ge"], "model": "The clean cell has 289 atoms and is 10.9 × 10.9 Å in the plane. It repeats 16 Å of Si₀.₅Ge₀.₅, 6 Å of amorphous SiO₂, 10 Å of amorphous HfO₂ and 6 Å of amorphous SiO₂, with no vacuum. The cell is a periodic stack of 16 Å of Si₀.₅Ge₀.₅(001), at Si's r²SCAN lattice in the plane, and 10 Å of amorphous HfO₂, of about 9.5 g/cm³, with 6 Å of amorphous SiO₂ between them on each side. The alloy is ordered, and its outermost plane on each face is all Si. The channel's two faces have 24 Si–O and 4 Si–H bonds, and 2 Si–Si between their own atoms. The film has just enough oxygen to close every shell. The learned potentials NEP89 and PET-MAD melted the film and cooled it over about 160 ps, with restraints that kept the faces' chosen bonds, the layers and a small dipole, and kept it from crystallising. It was chosen from several such quenches for a clean gap and a weak field in the channel, in r²SCAN, as HfO₂/SiO₂ on Si(001), whose elements were then changed. r²SCAN made and undid 12 defects in it, to let it settle, and relaxed its atoms and its period. A real interface has many local structures, and this is only one model.", "method": "Plane-wave PAW DFT in our DFT code, with waves that fade out about a cutoff of 510 eV and end at 561, the one k-point (¼, ¼, ¼) and 0.01 eV of Gaussian smearing. A model of springs sketched routes for this step, with its possible partners and the sides from which they meet. A learned potential followed those, and proposed 3 routes. The meta-GGA r²SCAN took a single point at each one's top, and relaxed the ends of the lowest 2, with all atoms free in a fixed lattice. It ran a climbing-image nudged elastic band of five inner images on 1 of them. That path dipped under an end, so it was run again from the dip. The screened hybrid HSE06 then relaxed that route's ends and band again. The values in the double range-separated hybrid HISS are single points on HSE06's structures. A charge's periodic images are removed by this study's own solution of Komsa and Pasquarello's model for layered dielectrics. A band edge is the bulk's in the same functional, lined up by the potential in its layer. Every functional's start, top and end were solved with a search for lower electronic states. This is one step at one site of one model, and another mechanism can be lower. The energies have no vibrations, tunnelling or temperature.", "known_errors": "Against 10 measured activation energies of H₂'s reaction with dangling bonds and of the H's loss, with zero-point terms, HSE06 was 0.35 eV off on average (16% of their size). That missed our marks, but beat predicting no change between like cases. The others' mean misses were: HISS 0.36 eV (17%), r²SCAN 0.39 eV (18%). At the Si and Ge of a channel, its barriers counted from H₂ in the gas were on average 0.33 eV too low (21%), and its energies to free an H atom 0.48 eV too high (18%). Some of the measured barriers count from H₂ dissolved in the oxide, which could move that first error by 0.1 eV (6%) either way. Those are all in Si, SiGe, SiC or SiO₂, and no other material's, passivant's or step's energy was checked. This stack's HSE06 barrier for holes from amorphous HfO₂ into amorphous SiO₂, as a mean over its interfaces, is 0.54 eV (53%) under the median of 2 laboratories' measurements. This stack's HSE06 barrier for electrons from Si₀.₅Ge₀.₅ into amorphous SiO₂, as a mean over its interfaces, is 0.75 eV (24%) under one laboratory's measurement. In 162 cases drawn at random, a wider search from another seed found a top over 0.1 eV lower in r²SCAN for 11, by up to 1.05 eV (65% of its barrier). In 124 cases, VASP's r²SCAN barrier on the same structures differed by 0.01 eV on average (0.9%). A site alone was relaxed once from the clean stack's structure, with no search for lower forms. ", "notes": ["In r²SCAN the end is lower with more unpaired spins than the path had, and has that state's energy, without a relaxation of its own."], "conventions": "The reaction energy is the end's less the start's. Each is this route's own local minimum, with the reactants or the products side by side, and their lowest form can lie well under it. Atoms keep their numbers in the clean stack, but for added ones and the site's own H, which follow those, and z runs across the layers. Each near atom is given in one periodic image, so a bond may cross the cell's edge. An IAO charge is an atom's charge in our DFT code's intrinsic atomic orbitals. This thin cell's gap is wider than the bulk's, so it can hold a carrier on atoms that it would leave in a thick layer.", "bonds_in_HSE06": {"broken": ["Si6–H290", "Si6–H291", "Ge9–H291"], "formed": ["Si6–Ge9", "H290–H291"]}, "barrier_eV": {"HSE06": 0.73, "HISS": 0.86, "r²SCAN": 0.72}, "reverse_barrier_eV": {"HSE06": 0.34, "HISS": 0.34, "r²SCAN": 0.52}, "reaction_energy_eV": {"HSE06": 0.39, "HISS": 0.51, "r²SCAN": 0.21}, "eV over the neutral dangling bond alone, H₂ in the gas and a hole at the valence edge of Si₀.₅Ge₀.₅": {"start": {"HSE06": 0.23, "HISS": 0.04, "r²SCAN": 0.44}, "top": {"HSE06": 0.96, "HISS": 0.89, "r²SCAN": 1.17}, "end": {"HSE06": 0.62, "HISS": 0.55, "r²SCAN": 0.65}}, "agreement_of_the_functionals": {"spread_of_the_barrier": "0.14 eV, or 19% of HSE06's barrier", "all_give_the_reaction_energy_one_sign": true}, "paths": {"HSE06": {"distance_along_it_angstrom": [0.0, 0.5, 1.07, 1.72, 2.31, 3.15, 3.76], "uncorrected_energy_eV": [0.0, 0.17, 0.71, 0.46, 0.44, 0.44, 0.39], "lengths_angstrom": {"Si1–H291": [2.76, 2.69, 2.87, 3.21, 3.48, 3.53, 3.62], "Si6–Ge9": [2.94, 2.69, 2.49, 2.37, 2.36, 2.35, 2.35], "Si6–H290": [1.47, 1.47, 1.58, 1.81, 1.94, 2.45, 2.82], "Si6–H291": [1.58, 1.63, 1.61, 1.78, 1.9, 2.44, 2.63], "Ge9–H291": [1.72, 1.7, 2.09, 2.67, 2.9, 3.04, 3.04], "H290–H291": [2.12, 1.75, 1.08, 0.81, 0.79, 0.75, 0.75]}}, "r²SCAN": {"distance_along_it_angstrom": [0.0, 0.53, 1.15, 1.86, 2.6, 3.31, 3.82], "uncorrected_energy_eV": [0.0, 0.15, 0.7, 0.49, 0.47, 0.36, 0.32], "lengths_angstrom": {"Si1–H291": [2.76, 2.68, 2.87, 3.26, 3.46, 3.54, 3.66], "Si6–Ge9": [2.99, 2.71, 2.49, 2.37, 2.35, 2.35, 2.35], "Si6–H290": [1.47, 1.47, 1.58, 1.82, 2.16, 2.65, 2.81], "Si6–H291": [1.57, 1.62, 1.61, 1.8, 2.07, 2.49, 2.68], "Ge9–H291": [1.72, 1.71, 2.11, 2.74, 2.93, 3.06, 3.12], "H290–H291": [2.15, 1.81, 1.07, 0.8, 0.77, 0.75, 0.74]}}}, "hydrogen's_vibrations_in_r²SCAN": {"moving_atoms_with_all_others_held": ["H290", "H291"], "harmonic_modes_per_cm": {"start": [371, 476, 633, 1019, 1815, 2295], "top": ["893i", 432, 550, 775, 1732, 1893], "end": [162, 233, 308, 323, 501, 4358]}, "zero_point_energy_to_add_eV": {"barrier": {"H": -0.076, "D": -0.054}, "reverse_barrier": {"H": -0.031, "D": -0.022}, "reaction_energy": {"H": -0.045, "D": -0.032}}}, "rates": {"about": "Estimates as (kT/h) exp(−barrier/kT), with any zero-point term above, and with no entropy or tunnelling. They are for atoms that already lie as at that end, so the supply of a reactant isn't in them. A barrier under 0.15 eV has none, nor has a path with no top between its ends, or an end that is held or that lies over a dip. The isotope ratio is from the harmonic partition functions of the modes above. An error of 0.1 eV is a factor of 18 at 125 °C, and of 6 at 400 °C.", "forward at 125 °C": {"log10_per_second": {"HSE06": 4.6, "HISS": 3.0, "r²SCAN": 4.8}, "spread_in_decades": 1.8, "rate_over_that_with_D_for_every_moving_H": 2.1}, "forward at 400 °C": {"log10_per_second": {"HSE06": 8.3, "HISS": 7.3, "r²SCAN": 8.3}, "spread_in_decades": 1.0, "rate_over_that_with_D_for_every_moving_H": 1.7}, "reverse at 125 °C": {"log10_per_second": {"HSE06": 9.0, "HISS": 9.0, "r²SCAN": 6.7}, "spread_in_decades": 2.3, "rate_over_that_with_D_for_every_moving_H": 2.5}, "reverse at 400 °C": {"log10_per_second": {"HSE06": 10.8, "HISS": 10.8, "r²SCAN": 9.5}, "spread_in_decades": 1.3, "rate_over_that_with_D_for_every_moving_H": 2.2}}, "electrons_in_HSE06": {"gap of Si₀.₅Ge₀.₅, eV": 0.74, "start": {"iao_charges": {"H290": -0.06, "H291": -0.07, "Si6": 0.26, "Si1": 1.09, "Ge9": 0.07}, "localised orbitals over the valence edge of Si₀.₅Ge₀.₅": [{"eV": 0.83, "spin": "both", "filling": 0.0, "largest_shares": {"Ge9": 0.12, "Si6": 0.1, "H291": 0.06, "Si5": 0.04}}]}, "top": {"iao_charges": {"H290": 0.03, "H291": 0.13, "Si6": 0.14, "Si1": 1.08, "Ge9": -0.12}}, "end": {"iao_charges": {"H290": 0.04, "H291": -0.02, "Si6": 0.18, "Si1": 1.1, "Ge9": -0.17}, "localised orbitals over the valence edge of Si₀.₅Ge₀.₅": [{"eV": 0.13, "spin": "both", "filling": 0.0, "largest_shares": {"Si6": 0.33, "Ge31": 0.08, "Ge21": 0.05, "Si5": 0.05}}]}}, "ends_in_HSE06": {"start": [{"atom": "H290", "bonds_angstrom": {"Si6": 1.468}}, {"atom": "H291", "bonds_angstrom": {"Si6": 1.576, "Ge9": 1.722}, "bond_angles_degrees": [126.4]}, {"atom": "Si6", "bonds_angstrom": {"H290": 1.468, "H291": 1.576, "Si16": 2.322, "Si5": 2.419}, "bond_angles_degrees": [88.0, 108.8, 108.8, 115.3, 116.2, 116.6]}, {"atom": "Si1", "bonds_angstrom": {"O109": 1.615, "O111": 1.648, "Ge9": 2.347, "Si10": 2.373}, "bond_angles_degrees": [98.6, 102.7, 104.7, 105.6, 107.5, 134.6]}, {"atom": "Ge9", "bonds_angstrom": {"H291": 1.722, "Si1": 2.347, "Ge22": 2.384, "Ge17": 2.399}, "bond_angles_degrees": [83.9, 106.8, 109.2, 111.2, 118.9, 121.2]}], "end": [{"atom": "H290", "bonds_angstrom": {"H291": 0.746}}, {"atom": "H291", "bonds_angstrom": {"H290": 0.746}}, {"atom": "Si6", "bonds_angstrom": {"Si16": 2.27, "Ge9": 2.353, "Si5": 2.436}, "bond_angles_degrees": [110.9, 111.4, 123.1]}, {"atom": "Si1", "bonds_angstrom": {"O109": 1.621, "O111": 1.644, "Ge9": 2.348, "Si10": 2.393}, "bond_angles_degrees": [96.8, 106.0, 107.0, 107.1, 108.9, 128.7]}, {"atom": "Ge9", "bonds_angstrom": {"Si1": 2.348, "Si6": 2.353, "Ge22": 2.401, "Ge17": 2.427}, "bond_angles_degrees": [91.5, 99.9, 112.0, 112.3, 117.3, 124.1]}]}, "near_atoms_in_HSE06_angstrom": {"start": {"H291": [0.07, -0.23, 0.6], "H290": [-1.17, 0.61, -0.89], "Si6": [-1.47, 0.07, 0.44], "Ge9": [0.83, -0.97, 1.96], "O111": [1.33, -1.98, -1.05], "O276": [0.06, -0.36, -2.84], "Si1": [2.22, -1.94, 0.34], "Si243": [1.41, -1.28, -2.53], "Si16": [-2.05, 1.81, 1.85], "O109": [3.41, -0.86, 0.12], "Si131": [-1.45, 0.19, -3.27], "Si5": [-2.93, -1.86, 0.51], "O213": [-1.8, 1.68, -2.77], "O113": [2.32, 2.66, -1.09], "Ge17": [2.15, 0.67, 3.12], "O161": [-2.65, -0.73, -2.71], "Ge22": [-0.72, -2.28, 3.2], "O194": [2.93, -0.69, -2.61], "O115": [-3.35, -2.46, -0.94], "Si3": [2.51, 3.45, 0.3], "O180": [0.39, 3.75, -2.24], "O157": [1.88, 1.97, -3.58], "Si203": [1.9, 3.23, -2.57], "Si2": [4.58, 0.26, 0.24], "O117": [-3.5, 2.68, -1.0], "Si7": [-3.12, 3.33, 0.44], "Ge21": [-3.47, 0.5, 3.19], "Si257": [-2.95, 2.82, -2.53], "Si13": [-4.72, -0.84, 1.65], "Si10": [3.43, -3.55, 1.58]}, "top, those over 0.1 Å from the start": {"H291": [0.0, 0.0, 0.0], "H290": [-0.75, 0.39, -0.66], "Si6": [-1.45, -0.02, 0.7], "Ge9": [0.63, -0.82, 1.81], "Si1": [2.14, -1.88, 0.36], "O213": [-1.8, 1.65, -2.64]}, "end, those over 0.1 Å from the start": {"H291": [0.39, 1.25, -0.44], "H290": [-0.06, 1.64, -0.88], "Si6": [-1.49, -0.04, 0.89], "Ge9": [0.54, -0.79, 1.82], "Si1": [2.06, -1.86, 0.38], "Si16": [-2.12, 1.95, 1.77], "O109": [3.27, -0.81, 0.15], "Si5": [-3.03, -1.89, 0.55], "O213": [-1.82, 1.65, -2.59], "O113": [2.42, 2.71, -1.11], "Ge17": [2.07, 0.62, 3.07], "Ge22": [-0.62, -2.35, 3.24], "O117": [-3.62, 2.79, -1.02], "Si7": [-3.25, 3.45, 0.41], "Ge21": [-3.38, 0.38, 3.08], "Si13": [-4.83, -0.89, 1.63], "Si10": [3.3, -3.48, 1.62]}}, "run_times": ["r²SCAN relaxation in our DFT code (289 atoms): 192 s on 16 vCPUs (AMD EPYC).", "r²SCAN single point with a search for lower states in our DFT code, 4 runs (289 to 290 atoms): 291 to 1,452 s each on 32 vCPUs (AMD EPYC, Intel Xeon).", "sketches of the reaction's routes from a model of springs: 5 s on 2 vCPUs (AMD EPYC).", "searches for saddles and their ends with a learned potential, and not DFT (290 atoms): 60 s on one shared H100.", "r²SCAN single point in our DFT code, 3 runs (290 atoms): 86 to 279 s each on 16 vCPUs (AMD EPYC, Intel Xeon).", "r²SCAN relaxation of a reaction's end in our DFT code, 6 runs (290 atoms): 170 to 776 s each on 16 vCPUs (AMD EPYC, AMD EPYC 9755, Intel Xeon 6975P-C).", "r²SCAN elastic band in our DFT code, 2 runs (290 atoms): 1,465 to 1,601 s each on 32 vCPUs (AMD EPYC 9755, Intel Xeon).", "r²SCAN relaxation of a reaction's end in our DFT code (288 atoms): 21 s on one H100.", "r²SCAN single point with a search for lower states in our DFT code (288 atoms): 21 s on one H100.", "HSE06 relaxation in our DFT code (289 atoms): 46 s on one H200.", "HSE06 single point with a search for lower states in our DFT code (289 atoms): 80 s on one H200.", "HSE06 relaxation of a reaction's end in our DFT code, 2 runs (290 atoms): 412 to 677 s each on 32 vCPUs (AMD EPYC).", "HSE06 elastic band in our DFT code (290 atoms): 189 s on one H100.", "HSE06 single point with a search for lower states in our DFT code, 4 runs (288 to 290 atoms): 84 to 87 s each on one H100.", "HSE06 relaxation of a reaction's end in our DFT code (288 atoms): 49 s on one H100.", "HISS single point with a search for lower states in our DFT code, 4 runs (288 to 290 atoms): 112 to 133 s each on one H100.", "HISS single point with a search for lower states in our DFT code (289 atoms): 98 s on one H200.", "r²SCAN displacements of hydrogen in our DFT code, 3 runs (290 atoms): 1,249 to 1,847 s each on 16 vCPUs (Intel Xeon)."]}